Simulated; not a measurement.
{"step": "ScBr3* → ScBr2* + Br*", "covered_by": "Al*, 19 in the cell, or 16.4 a nm²", "face": "Al₃Sc(111)", "about": "Part of a network of reactions for the thermal atomic layer deposition of Al3Sc on itself. The slab was cut from the crystal at rev-vdW-DF2's lattice (a = 4.094 Å), and is 7.3 Å thick, with its lowest 50% of atoms held and Al and Sc outermost. In rev-vdW-DF2 it had the lowest surface energy of 9 endings of 5 low-index faces that aren't polar, each in its smallest cell, at chemical potentials midway between those of the film's equilibria with its two neighbouring solids. In rev-vdW-DF2's tests of this slab with Cl, CO and an adatom, a finer k-mesh than the energies' moved an energy of adsorption by up to 0.03 eV (2.3%), a wider cell (where the site was the same) by 0.04 eV (2.8%), and more held layers by 0.11 eV (7.6%), where the percentages are of those energies' mean size.", "method": "Plane-wave PAW DFT in our DFT code. rev-vdW-DF2 made the structures and vibrations, from starts that learned potentials proposed, and r²SCAN+rVV10, optB88-vdW and RPBE are single points on those structures. optB88-vdW is close kin to rev-vdW-DF2, so their agreement shows little. RPBE has no dispersion, so it binds large fragments too weakly, to the slab and to each other. A star marks what is adsorbed. Energies are electronic, with no zero-point energy unless they say so. PET-MAD ran with D3 dispersion. The slab is Al48Sc16, with its lowest 32 atoms held, in a cell of 1.16 nm² by 27.5 Å, with a dipole correction. Its k-mesh is 2×2 shifted for structures and 3×3 shifted for energies, which are extrapolated from a Gaussian smearing of 0.2 eV. Each energy had a search for lower electronic states. rev-vdW-DF2's also tested for a magnet, and the other methods have spin only where it found one. In a bond or a structure the slab's atoms are marked (s) and the layer's (l), and z is from the slab's highest atom under the layer alone. Atoms count as bonded within 1.22 times the sum of their covalent radii plus 0.1 Å, and hollows of different stacking aren't told apart. Wavenumbers are with the slab held still, so by the reduced mass the stretch of a bond to one of its atoms is too low, by up to about half where that atom is much the lighter. The layer is held still too, so the stretch of a heavy atom's bond to one of its light atoms can be several times too low. The layer serves as the surface. Its atoms stay near their places in the lowest arrangement found in which all touch the slab, and none of the slab's moves by over about 1.8 Å. Each energy is taken against that layer alone. Whatever the equation names is added to the whole layer. Whether such a layer would form, or last at a process's temperature, isn't tested here. Each reactant and product is at its lowest found, in a cell of its own with the whole layer.", "the_layer_alone_in_rev-vdW-DF2": {"copies_by_their_bonds": {"Al to 2 Al and 1 Sc": 5, "Al to 1 Al": 5, "Al to 1 Al and 1 Sc": 4, "Al to 1 Sc": 2, "Al to 3 Al": 2, "Al to 2 Al": 1}, "contacts_of_bonding_length_between_copies": {"Al–Al": 57}}, "search": "The learned potential PET-MAD began 18 scans and 40 guesses with the bonds half made, and refined the lowest. DFT tried 3 of its lowest paths, and a lower one may exist. Moves between sites are taken to be faster than the step.", "known_errors": ["Against 15 barriers of small molecules on Ru, Rh, Ir and NiAl, derived from measurements (three are those of functionals that match molecular beams, one of them RPBE), the mean absolute error was 0.41 eV (46% of the mean size) in rev-vdW-DF2, 0.50 (55%) in r²SCAN+rVV10, 0.35 (39%) in optB88-vdW and 0.16 (18%) in RPBE. On average rev-vdW-DF2 put the 7 from the gas 0.56 eV (77%) too low, the 5 splittings on the surface 0.29 eV (31%) too low and the 3 recombinations 0.28 eV (22%) too high. In rev-vdW-DF2, 29 differences between them of over 0.2 eV (0.87 on average) were 58% off, and 86% had the right sign. So rev-vdW-DF2 missed our pass mark (0.2 eV and 25%, with differences under 50% off and 85% right in sign). RPBE met it. Trends between faces are barely tested. No measured case had a halogen, a precursor or a large ligand, or was on Mo or a silicide.", "In all 26 whole reactions that were checked against tabulated enthalpies (of metal halides, carbonyls and RuO₄), all four methods put the way from the gaseous precursor to the film too far uphill, by a mean 1.6 to 1.9 eV a molecule (47% to 57% of the mean size). Their spread doesn't show this error, and how it's shared among the steps is unknown.", "That check is of clean faces. Among spectators only two values were checked, water's binding among O on Ru and CO's barrier to burning among O on Rh (with 0.44 of a layer, against the measured 0.5), and the mean absolute error was 0.18 eV (20% of the mean size) in rev-vdW-DF2, 0.33 (37%) in r²SCAN+rVV10, 0.18 (21%) in optB88-vdW and 0.27 (30%) in RPBE. These are too few for a pass.", "A lower arrangement may exist. A fragment that is no step's reactant has seldom had such a start.", "Of 161 random states and tops on covered faces, a search twice as long from another seed found one lower by over 0.1 eV for 29 (18%), by 1.12 eV at most, and only a higher one for 25. It found one for 1 of the 2 that had none.", "In 14 random cases with no spin in the narrower cells, VASP's r²SCAN+rVV10 gave the saddles' heights over their two ends within 0.008 eV of this program's on average (1.0% of their mean size), and 0.04 eV at worst."], "outcome": "The top is a saddle that was converged on DFT's forces, with a negative curvature along its mode. DFT relaxations from its two sides gave the structures before and after it. Those could stop at 0.05 eV/Å, so either may be a shelf and no true minimum.", "top_above_the_reactants_eV": {"covered": {"rev-vdW-DF2": 1.05, "r²SCAN+rVV10": 0.83, "optB88-vdW": 1.14, "RPBE": 0.93, "range": "0.31 eV, 31% of their mean size (0.31 eV without RPBE)"}, "clean": {"r²SCAN+rVV10": 0.87, "optB88-vdW": 0.81, "RPBE": 0.76}}, "top_above_the_free_molecule_eV": {"covered": {"rev-vdW-DF2": -1.89, "r²SCAN+rVV10": -1.96, "optB88-vdW": -1.93, "RPBE": -0.91, "range": "1.05 eV, 63% of their mean size (0.07 eV without RPBE)", "signs": "agree"}, "clean": {"r²SCAN+rVV10": -2.49, "optB88-vdW": -2.48, "RPBE": -1.22}}, "rise_of_the_top_from_the_clean_face_eV": {"r²SCAN+rVV10": 0.54, "optB88-vdW": 0.55, "RPBE": 0.31, "signs": "agree"}, "rates": {"about": "By transition-state theory, at kT/h over the highest in free energy of the top and the two sides, with no tunnelling, diffusion or count of equivalent paths. Where two fragments meet, a constant is per site, and is to be multiplied by both coverages. The adsorbate's atoms vibrate harmonically on a rigid slab, with imaginary modes and those under 50 cm⁻¹ raised to that, which understates the entropy of what is loosely bound. They leave out the layer's own vibrations and the entropy of its arrangements. The products apart have no energy here, so no rise to them is counted.", "°C": [200, 300, 400], "forward": {"rev-vdW-DF2_zero_point_change_to_the_top_eV": -0.01, "rev-vdW-DF2_prefactor_over_the_top_at_300_°C_per_s": "5.2e+12", "log10_rate_constant_per_s": {"rev-vdW-DF2": [1.6, 3.6, 4.9], "r²SCAN+rVV10": [4.0, 5.5, 6.6], "optB88-vdW": [0.6, 2.7, 4.2], "RPBE": [2.9, 4.6, 5.8], "range": [3.4, 2.8, 2.4], "range_without_RPBE": [3.4, 2.8, 2.4]}}, "from_the_gas": {"about": "Of an ideal gas that is trapped at every collision, and then either leaves or takes this step, on 15 sites a nm².", "collisions_per_site_and_s_at_10_Pa": [4800.0, 4300.0, 4000.0], "log10_chance_per_collision": {"rev-vdW-DF2": [0.0, 0.0, 0.0], "r²SCAN+rVV10": [0.0, 0.0, 0.0], "optB88-vdW": [0.0, 0.0, 0.0], "RPBE": [0.0, 0.0, 0.0], "range": [0.0, 0.0, 0.0], "range_without_RPBE": [0.0, 0.0, 0.0]}}}, "in_rev-vdW-DF2": {"apart": {"ScBr3*": "Sc to 7 Al; Br to 1 Al (×3)"}, "along_the_path": {"before": {"eV_against_the_top_on_the_structures_mesh": -0.64, "parting_Sc1–Br2_Å": 2.77, "bonded": "Sc to 7 Al; Br to 1 Al (×3)"}, "top": {"eV_against_the_top_on_the_structures_mesh": 0.0, "parting_Sc1–Br2_Å": 3.89, "bonded": "Sc to 5 Al; Br to 1 Al (×3)"}, "after": {"eV_against_the_top_on_the_structures_mesh": -0.04, "parting_Sc1–Br2_Å": 4.74, "bonded": "Sc to 6 Al; Br to 1 Al (×3)"}}, "at_the_top": {"bonds_to_the_slab_Å": {"Sc1–Al(l)": [2.83, 2.86, 2.94, 3.1, 3.14], "Br2–Al(l)": [2.34], "Br3–Al(l)": [2.61], "Br4–Al(l)": [2.58]}, "own_bonds_Å": {"Sc1–Br3": 2.6, "Sc1–Br4": 2.64}, "bader_charge_e": -0.8, "bader_charges_e": {"Sc1": 1.43, "Br2": -0.78, "Br3": -0.73, "Br4": -0.73}, "work_function_eV": {"the_layer_alone": 4.2, "with_it": 4.58}, "wavenumbers_cm-1": "23i 31 38 51 60 67 81 88 131 175 237 258", "structure_Å": "Sc1 0.00 0.00 4.44; Br2 -0.89 -3.60 5.62; Br3 -2.29 0.39 5.61; Br4 2.09 -1.08 5.64; Al(l) -0.92 1.54 2.11; Al(l) -2.83 -0.01 3.08; Al(l) 1.53 0.49 2.08; Al(l) 2.05 -1.98 3.21; Al(l) -0.33 -1.43 2.02; Al(l) -0.27 -3.74 3.36"}}, "doubts": ["Some of these results are doubtful; see the notes after them."], "notes_on_the_results": {"doubts": ["ScBr3* moves distant atoms of the slab or the layer by up to 0.75 Å, so its energy may include a change of the face itself."]}, "run_times": ["a search for a fragment's layers with the learned potential PET-MAD (84 atoms): 1,716 s on 16 vCPUs (AMD EPYC).", "anneals by molecular dynamics, and relaxations with a learned potential, and not DFT (83 atoms): 96 s on one shared H100.", "relaxations with a learned potential, and not DFT (83 atoms): 1 s on one shared H100.", "rev-vdW-DF2 relaxation of a slab in our DFT code, 5 runs (83 atoms): 60 to 80 s each on 16 vCPUs (AMD EPYC).", "rev-vdW-DF2 single point on a slab in our DFT code, with a search for lower electronic states, 4 runs (83 to 87 atoms): 43 to 574 s each on 16 vCPUs (AMD EPYC, Intel Xeon).", "a search for a fragment's poses with the learned potential PET-MAD (87 atoms): 1,057 s on 16 vCPUs (AMD EPYC).", "a search for a step's saddles with the learned potential PET-MAD (87 atoms): 1,016 s on 16 vCPUs (Intel Xeon).", "rev-vdW-DF2 search for a saddle and its ends in our DFT code, with the learned potential PET-MAD choosing the steps (87 atoms): 539 s on 16 vCPUs (AMD EPYC).", "r²SCAN+rVV10 single point on a slab in our DFT code, with a search for lower electronic states, 2 runs (83 to 87 atoms): 122 to 159 s each on 16 vCPUs (Intel Xeon).", "optB88-vdW single point on a slab in our DFT code, with a search for lower electronic states, 2 runs (83 to 87 atoms): 34 to 40 s each on 16 vCPUs (AMD EPYC).", "RPBE single point on a slab in our DFT code, with a search for lower electronic states, 2 runs (83 to 87 atoms): 32 to 50 s each on 16 vCPUs (AMD EPYC, Intel Xeon).", "rev-vdW-DF2 force constants of an adsorbate by finite differences in our DFT code (87 atoms): 453 s on 16 vCPUs (Intel Xeon)."]}